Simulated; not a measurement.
{"fragment": "ring-C6", "formula": "C6", "abbreviations": {"ring-C6": "a ring of bare carbon atoms, C6"}, "face": "NiSi₂(111)", "about": "Part of a survey of atoms and small clusters of C, B, Si and P, some with N or O, which a precursor or co-reactant might leave in the thermal atomic layer deposition of NiSi2 on itself. The slab was cut from the crystal at rev-vdW-DF2's lattice (a = 5.437 Å), and is 10.9 Å thick, with its lowest 50% of atoms held and Si outermost. In rev-vdW-DF2 it had the lowest surface energy of 18 endings of 9 low-index faces that aren't polar, each in its smallest cell, at chemical potentials midway between those of the film's equilibria with its two neighbouring solids. In rev-vdW-DF2's tests of this slab with Cl, CO and an adatom, a finer k-mesh than the energies' moved an energy of adsorption by up to 0.02 eV (2.5%), a wider cell (where the site was the same) by 0.009 eV (1.1%), and more held layers by 0.01 eV (1.2%), where the percentages are of those energies' mean size.", "method": "Plane-wave PAW DFT. rev-vdW-DF2 made the structures and vibrations, from starts that learned potentials proposed, and r²SCAN+rVV10, optB88-vdW and RPBE are single points on those structures. optB88-vdW is close kin to rev-vdW-DF2, so their agreement shows little, and RPBE has no dispersion, so it binds large fragments too weakly. A star marks what is adsorbed. Each fragment is alone in its cell on a clean face, where a film that grows is crowded and rough. Energies are electronic, with no zero-point energy unless they say so. The slab is Ni36Si72, with its lowest 54 atoms held, in a cell of 1.15 nm² by 27.5 Å, with a dipole correction. Its k-mesh is 2×2 shifted for structures and 3×3 shifted for energies, which are extrapolated from a Gaussian smearing of 0.2 eV. Each energy had a search for lower electronic states. rev-vdW-DF2's also tested for a magnet, and the other methods have spin only where it found one. Free molecules and solids were relaxed in rev-vdW-DF2 too, in cells and meshes of their own, and each method has one cutoff for them and the slab. Atoms count as bonded within 1.22 times the sum of their covalent radii plus 0.1 Å, and hollows of different stacking aren't told apart. Wavenumbers are with the slab held still, so by the reduced mass the stretch of a bond to one of its atoms is too low, by up to about half where that atom is much the lighter.", "search": "The learned potential PET-MAD relaxed 112 starts, which were made by docking it at random sites. It then tried 96 changes to the lowest. Another learned potential relaxed 144 more starts. DFT relaxed 5 of the proposed structures.", "known_errors": ["Against 9 binding energies of H, O and small molecules on Ru, Rh and Ir, derived from measurements, the mean absolute error was 0.33 eV (29% of the mean size) in rev-vdW-DF2, 0.49 (43%) in r²SCAN+rVV10, 0.33 (29%) in optB88-vdW and 0.29 (25%) in RPBE. In rev-vdW-DF2, all of them were too strong. RPBE's error is mostly that of NH₃ and two alkanes, which it binds too weakly or not at all. In rev-vdW-DF2, 7 differences between them of over 0.2 eV (0.61 on average) were 25% off, and 100% had the right sign. So rev-vdW-DF2 missed our pass mark (0.2 eV and 25%, with differences under 50% off and 85% right in sign). Trends between faces are barely tested. No measured case had a halogen, a precursor or a large ligand, or was on Mo or a compound.", "No measured case had B, Si, P, a bare cluster or a C–C scission, and the error in an energy of formation grows with each atom.", "A random 75 early fragments were searched again, about three times as hard and from another seed. In rev-vdW-DF2 that found a state over 0.1 eV lower (3% of a mean formation energy) in 6 of them, by at most 0.8 eV. The larger ones among them had had about 50 to 65 starts on PET-MAD, where later ones have 112."], "first_starts_that_became_something_else_on_PET-MAD": {"[C]1[C][C]2[C][C]2[C]1*": 12}, "formation_energy_eV": {"reaction": "6 CH4(g) → ring-C6* + 12 H2(g)", "rev-vdW-DF2": 13.8, "r²SCAN+rVV10": 15.25, "optB88-vdW": 13.63, "RPBE": 15.37, "range": "1.74 eV, 12% of their mean size (1.62 eV without RPBE)", "signs": "agree"}, "formation_energy_per_atom_eV": {"rev-vdW-DF2": 2.3, "r²SCAN+rVV10": 2.54, "optB88-vdW": 2.27, "RPBE": 2.56}, "in_rev-vdW-DF2": {"bonded": "C to 1 Ni and 1 Si; C to 2 Si; C to 1 Si (×2)", "bonds_to_the_slab_Å": {"C1–Si(s)": [1.89], "C1–Ni(s)": [2.2], "C2–Si(s)": [1.98, 2.34], "C3–Si(s)": [1.87], "C6–Si(s)": [1.91]}, "own_bonds_Å": {"C1–C2": 1.45, "C2–C3": 1.47, "C3–C4": 1.36, "C4–C5": 1.27, "C1–C6": 1.49, "C5–C6": 1.4}, "bader_charge_e": -2.78, "bader_charges_e": {"C1": -0.73, "C2": -0.63, "C3": -0.6, "C4": -0.2, "C5": -0.04, "C6": -0.58}, "work_function_eV": {"clean": 4.74, "with_it": 4.98}, "d_band_centre_of_the_bonded_atoms_when_clean_eV": -2.67, "largest_move_of_a_slab_atom_Å": 1.34, "poses_and_their_eV_above_it_on_the_structures_mesh": [["C to 1 Ni and 1 Si; C to 2 Si; C to 1 Si (×2)", 0.0], ["C to 1 Si (×2); C to 2 Si; C to 1 Ni and 1 Si", 0.05], ["C to 1 Si (×3); C to 1 Ni (×2)", 0.31], ["C to 1 Si (×2); C to 1 Ni and 2 Si", 0.38], ["C to 1 Ni (×3); C to 1 Si (×3)", 0.51]], "structure_Å": "C1 0.00 0.00 1.24; C2 -1.40 -0.27 1.49; C3 -1.81 -1.61 1.91; C4 -0.73 -2.18 2.50; C5 0.53 -2.02 2.44; C6 0.99 -1.08 1.50; Ni(s) 0.00 -0.78 -0.81; Si(s) 0.15 1.48 0.07; Si(s) -2.83 0.86 0.69; Si(s) -2.14 -2.01 0.12; Si(s) 2.03 -1.74 0.05"}, "notes_on_the_results": {"doubts": ["It moves an atom of the slab by 1.34 Å, so it doesn't simply lie on the face as that was cut."]}, "run_times": ["a search for a fragment's poses with the learned potential PET-MAD (114 atoms): 1,267 s on 16 vCPUs (Intel Xeon).", "relaxations with a learned potential, and not DFT (114 atoms): 13 s on one shared H100.", "rev-vdW-DF2 relaxation of a slab, 6 runs (108 to 114 atoms): 33 to 293 s each on 16 vCPUs (AMD EPYC, Intel Xeon).", "rev-vdW-DF2 single point on a slab, with a search for lower electronic states, 3 runs (108 to 114 atoms): 26 to 781 s each on 16 vCPUs (AMD EPYC, Intel Xeon).", "r²SCAN+rVV10 single point on a slab, with a search for lower electronic states, 2 runs (108 to 114 atoms): 128 to 579 s each on 16 vCPUs (AMD EPYC, Intel Xeon).", "optB88-vdW single point on a slab, with a search for lower electronic states, 2 runs (108 to 114 atoms): 47 to 66 s each on 16 vCPUs (AMD EPYC).", "RPBE single point on a slab, with a search for lower electronic states, 2 runs (108 to 114 atoms): 45 to 68 s each on 16 vCPUs (AMD EPYC).", "rev-vdW-DF2 force constants of an adsorbate by finite differences in the DFT code (114 atoms): 579 s on 16 vCPUs (AMD EPYC)."]}